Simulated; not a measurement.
{"material": "Pt₃Pb on Ga₂AsP(001)", "family": "metallic compounds on III–V and II–VI semiconductors", "design": {"semiconductor": "Ga2AsP", "face": "(001)", "contact": "Pt3Pb"}, "name": "Pt₃Pb on Ga₂AsP(001)", "semiconductor": "Ga2AsP", "semiconductor_face": "(001)", "contact": "Pt3Pb", "contact_structure": "relaxed from COD 1523554", "contact_space_group": "Pm-3m", "spin": "none, so any magnetic order is left out", "terminating_element": null, "segregated_element": null, "method": "Periodic cells of alternating semiconductor and contact, each with two interfaces and its own orientation of the contact, which takes the strain. The learned potential PET-MAD chose each cell's endings and arrangement. Our DFT code then relaxed all but the semiconductor's middle in r²SCAN (PAW, 480 eV). A barrier joins r²SCAN's Fermi level to the bulk's HSE06 band edges through the electrostatic potential in that middle, with spin–orbit coupling in the valence edge. It and the interface energy are means of the cell's two interfaces. The interface energy is against the bulk semiconductor and the strained contact, whose strain energy is the learned potential's, at the chemical potentials given, which are in the middle of any range that is left free, and against the pure element for any added atoms. That with no reservoir has each cell at the potentials that favour it least, of those that the two crystals allow with the difference between the two mixed elements held as given. A relaxation has settled once its forces are under 0.12 eV/Å and the next step promises under 0.03 eV, or once they are under 0.35 eV/Å and two steps have gained under 0.03 eV.", "check_against_measurements": {"summary": "This method failed its comparison with measurements on such contacts. Against 47 published barriers of cleanly laid contacts on III–V crystals, nearly all pure metals and two on an antimony-covered face, it was 0.30 eV off (root mean square), and 0.19 eV too low on average. The difference between two contacts on one crystal was 0.22 eV off, which is worse than the 0.17 eV of predicting none, though the difference between two semiconductors under one metal did beat that. These compounds, the ordered alloys and interface energies are unchecked. So these values are this method's, and aren't known to be a real contact's.", "properties": {}}, "notes": ["arsenic's chemical potential is against its layers as r²SCAN relaxed them, which lie much further apart than in grey arsenic", "every interface is clean and at 0 K; the search lets the outer 3 to 4 Å of each crystal mix, which for a reactive metal can take up most or all of the contact, as that may be only 11 Å thick", "the search is short and can miss the lowest arrangement, and the barriers have no image lowering or band bending", "the k-mesh is shifted to leave out the zone's centre, so states at a band's very edge aren't sampled; a negative barrier means that the Fermi level lies in the band, and its size is rough", "VASP supplied the band edges' small steps from the k-mesh to the true extrema, and the spin–orbit shift", "the two mixed elements' chemical potentials differ as the energies of formation of GaAs and GaP do, or as nearly as the contact allows", "Ga₂AsP is an ordered crystal, which stands for the alloy with equal parts"], "caution": "Some of these results are doubtful; see the notes after them.", "electron_barrier_eV": 1.15, "hole_barrier_eV": 0.66, "hse06_band_gap_eV": 1.81, "interface_energy_J_per_m2": -0.25, "interface_energy_with_no_reservoir_J_per_m2": -0.08, "values_are": "means over the cells", "cells_without_a_result": 0, "barrier_standard_error_eV": 0.07, "barrier_standard_error_is": "from the 0.14 eV by which such a contact's cells usually scatter", "chemical_potentials_against_the_elements_eV": {"Ga": -0.44, "As": -0.44, "P": -0.59, "Pt": -0.08, "Pb": -0.24}, "cells": [{"contact_face": "(110)", "contact_strains_percent": [1.8, -4.0], "area_angstrom2": 92.7, "formula": "As30Ga66P30Pb16Pt57", "electron_barrier_eV": 1.27, "hole_barrier_eV": 0.53, "interface_energy_J_per_m2": -0.25, "k_mesh": [6, 2, 1], "largest_force_eV_per_angstrom": 0.119, "relaxation_settled": true, "thickest_mixed_layer_angstrom": 4.5, "contact_atoms": 73, "contact_atoms_over_3.6_angstrom_from_the_semiconductors": 24, "structure_from_the_learned_potential": {"lattice_angstrom": [[3.93, 3.931, 0.0], [-11.791, 11.792, 0.0], [-0.452, 0.818, 42.859]], "species": ["Pt", "Pt", "Pt", "Pt", "Pt", "Pt", "Pb", "Pt", "Ga", "Pb", "Pt", "Pt", "Pb", "Ga", "Ga", "Ga", "Pt", "Ga", "Pb", "Pt", "Pt", "Pt", "Pt", "Ga", "Pt", "Pt", "Pt", "P", "P", "Pt", "P", "P", "Pt", "Pt", "Pt", "P", "P", "Ga", "Ga", "Ga", "Ga", "Ga", "Ga", "As", "As", "As", "As", "As", "As", "Ga", "Ga", "Ga", "Ga", "Ga", "Ga", "P", "P", "P", "P", "P", "P", "Ga", "Ga", "Ga", "Ga", "Ga", "Ga", "As", "As", "As", "As", "As", "As", "Ga", "Ga", "Ga", "Ga", "Ga", "Ga", "P", "P", "P", "P", "P", "P", "Ga", "Ga", "Ga", "Ga", "Ga", "Ga", "As", "As", "As", "As", "As", "As", "Ga", "Ga", "Ga", "Ga", "Ga", "Ga", "P", "P", "P", "P", "P", "P", "Ga", "Ga", "Ga", "Ga", "Ga", "Ga", "As", "As", "As", "As", "As", "As", "Ga", "Ga", "Ga", "Ga", "Ga", "Ga", "P", "P", "P", "P", "P", "P", "Ga", "Ga", "Ga", "Ga", "Ga", "Ga", "Pt", "As", "As", "Pt", "As", "As", "Pt", "Pt", "As", "As", "Ga", "Ga", "Pt", "Pt", "Pt", "Ga", "Ga", "Ga", "Pt", "Pt", "Pb", "Pb", "Pt", "Ga", "Pb", "Pt", "Pb", "Pt", "Pt", "Pt", "Pt", "Pt", "Pt", "Pt", "Pt", "Pt", "Pb", "Pb", "Pb", "Pb", "Pt", "Pt", "Pt", "Pt", "Pt", "Pt", "Pt", "Pt", "Pt", "Pt", "Pt", "Pt", "Pb", "Pb", "Pb", "Pb", "Pt", "Pt", "Pt", "Pt"], "cartesian_positions_angstrom": [[-0.911, 2.952, -18.686], [-3.908, 5.794, -18.697], [1.158, 4.843, -18.672], [-4.755, 10.978, -18.61], [-6.69, 8.834, -18.508], [-1.743, 7.733, -18.404], [-6.517, 14.39, -18.213], [-8.683, 12.594, -17.493], [-0.744, 0.958, -17.254], [-6.288, 6.298, -17.122], [-6.261, 11.87, -16.487], [1.051, 2.766, -16.732], [-2.87, 4.035, -16.74], [-3.433, 7.068, -16.67], [-5.296, 9.607, -16.513], [0.171, 5.058, -16.4], [-10.732, 12.025, -15.694], [-8.384, 14.051, -15.523], [-7.939, 9.016, -15.357], [-1.239, 6.829, -15.567], [2.253, 4.515, -14.902], [-3.609, 8.738, -14.892], [-8.18, 11.698, -14.545], [-0.384, 2.704, -14.571], [-3.807, 5.88, -14.433], [-6.39, 13.854, -13.936], [1.774, 1.975, -13.606], [-5.96, 6.215, -13.624], [-1.102, 5.885, -13.451], [-4.442, 10.849, -13.335], [1.144, 5.675, -13.251], [-6.461, 11.777, -12.956], [-2.029, 3.883, -12.982], [-1.644, 8.033, -12.886], [-5.609, 8.322, -12.926], [-9.977, 11.716, -12.502], [1.747, 3.808, -12.22], [-3.646, 7.928, -11.407], [-7.392, 7.879, -11.257], [-7.986, 11.723, -11.153], [-3.858, 3.997, -11.155], [-0.364, 3.851, -11.1], [3.835, 3.927, -11.085], [-3.836, 9.841, -9.832], [-3.878, 6.007, -9.797], [-0.041, 5.9, -9.738], [-7.895, 13.704, -9.725], [-7.849, 9.762, -9.764], [-0.079, 1.93, -9.64], [-5.828, 9.838, -8.372], [-5.853, 5.926, -8.338], [-1.976, 5.945, -8.296], [-5.895, 13.711, -8.315], [1.944, 1.956, -8.278], [1.88, 5.862, -8.257], [-5.89, 11.768, -6.961], [-9.83, 11.762, -6.964], [-1.956, 7.899, -6.948], [-5.879, 7.885, -6.974], [1.953, 3.906, -6.925], [-1.979, 3.942, -6.959], [-7.861, 7.862, -5.61], [-7.861, 11.792, -5.61], [-3.93, 3.931, -5.61], [-3.93, 7.862, -5.61], [0.0, 0.0, -5.61], [0.0, 3.931, -5.61], [-7.861, 9.827, -4.171], [-7.861, 13.758, -4.171], [-3.93, 5.896, -4.171], [-3.93, 9.827, -4.171], [0.0, 1.965, -4.171], [0.0, 5.896, -4.171], [-5.896, 13.758, -2.731], [-9.826, 13.758, -2.731], [-1.965, 9.827, -2.731], [-5.896, 9.827, -2.731], [1.965, 5.896, -2.731], [-1.965, 5.896, -2.731], [-5.896, 11.792, -1.39], [-9.826, 11.792, -1.39], [-1.965, 7.862, -1.39], [-5.896, 7.862, -1.39], [1.965, 3.931, -1.39], [-1.965, 3.931, -1.39], [-7.861, 7.862, -0.048], [-7.861, 11.792, -0.048], [-3.93, 3.931, -0.048], [-3.93, 7.862, -0.048], [0.0, 0.0, -0.048], [0.0, 3.931, -0.048], [-7.861, 9.827, 1.39], [-7.861, 13.758, 1.39], [-3.93, 5.896, 1.39], [-3.93, 9.827, 1.39], [0.0, 1.965, 1.39], [0.0, 5.896, 1.39], [-5.896, 13.758, 2.83], [-9.826, 13.758, 2.83], [-1.965, 9.827, 2.83], [-5.896, 9.827, 2.83], [1.965, 5.896, 2.83], [-1.965, 5.896, 2.83], [-5.896, 11.792, 4.172], [-9.826, 11.792, 4.172], [-1.965, 7.862, 4.172], [-5.896, 7.862, 4.172], [1.965, 3.931, 4.172], [-1.965, 3.931, 4.172], [-7.861, 7.862, 5.513], [-7.861, 11.792, 5.513], [-3.93, 3.931, 5.513], [-3.93, 7.862, 5.513], [0.0, 0.0, 5.513], [0.0, 3.931, 5.513], [-7.865, 9.825, 6.933], [-7.883, 13.763, 6.976], [-3.935, 5.897, 6.93], [-3.92, 9.827, 6.954], [0.009, 1.965, 6.955], [0.01, 5.888, 6.956], [-5.89, 13.758, 8.37], [-5.905, 9.802, 8.36], [-1.982, 5.866, 8.372], [-1.939, 9.815, 8.395], [-1.945, 1.978, 8.405], [1.94, 2.033, 8.446], [-5.888, 11.773, 9.697], [-9.844, 11.783, 9.751], [-1.972, 7.832, 9.702], [-5.922, 7.869, 9.733], [-1.996, 3.92, 9.755], [1.922, 4.001, 9.832], [-7.865, 11.857, 10.975], [-3.938, 7.913, 11.044], [-3.948, 11.5, 11.085], [-0.001, 0.084, 11.135], [-0.078, 7.622, 11.134], [-0.109, 4.128, 11.254], [1.501, 6.04, 12.43], [-3.694, 5.8, 12.377], [0.024, 2.058, 12.576], [-3.448, 9.69, 12.672], [-8.164, 14.023, 12.874], [-8.292, 9.47, 12.792], [-1.172, 5.895, 12.862], [-7.306, 11.677, 13.285], [-5.649, 9.926, 13.705], [-2.377, 7.874, 13.984], [-2.255, 4.007, 14.049], [-6.81, 7.725, 14.128], [-6.195, 14.013, 14.343], [1.643, 2.644, 14.35], [-5.018, 6.008, 14.432], [0.746, 5.152, 14.542], [-9.306, 12.198, 15.217], [-7.959, 14.539, 15.989], [-5.859, 10.587, 16.029], [-2.8, 3.14, 16.283], [-4.202, 8.394, 16.342], [-8.437, 9.222, 16.285], [1.995, 4.354, 16.557], [-4.51, 4.974, 16.622], [0.061, 2.307, 16.602], [-6.69, 6.922, 16.537], [-1.544, 5.923, 16.881], [-7.751, 12.217, 17.126], [-2.247, 8.582, 18.48], [-10.14, 12.7, 18.394], [-8.298, 14.606, 18.44], [-4.121, 6.633, 18.509], [-7.051, 9.766, 18.578], [-5.168, 11.609, 18.521], [-1.199, 3.701, 18.624], [0.754, 5.592, 18.617], [-9.673, 10.215, 19.564], [-0.724, 1.204, 19.915], [-3.69, 4.153, 19.872], [-6.641, 7.203, 19.664], [-7.641, 12.138, 20.058], [1.192, 3.204, 20.114], [-1.754, 6.182, 20.0], [-4.66, 9.144, 20.032], [-5.17, 11.628, 21.34], [-7.105, 9.682, 21.393], [-8.125, 14.516, 21.447], [-10.085, 12.559, 21.42], [0.714, 5.624, 21.42], [-1.232, 3.677, 21.424], [-2.268, 8.637, 21.436], [-4.243, 6.662, 21.353], [-7.762, 12.171, 23.16], [1.397, 3.006, 23.212], [-1.811, 6.231, 22.931], [-4.704, 9.203, 22.994], [-9.546, 10.094, 22.546], [-0.731, 1.215, 22.905], [-3.728, 4.182, 22.767], [-6.711, 7.208, 22.654]]}, "structure_relaxed_in_r2scan": {"lattice_angstrom": [[3.93, 3.931, 0.0], [-11.791, 11.792, 0.0], [-0.611, 0.94, 42.947]], "species": ["Pt", "Pt", "Pt", "Pt", "Pt", "Pt", "Pb", "Pt", "Ga", "Pb", "Pt", "Pt", "Pb", "Ga", "Ga", "Ga", "Pt", "Ga", "Pb", "Pt", "Pt", "Pt", "Pt", "Ga", "Pt", "Pt", "Pt", "P", "P", "Pt", "P", "P", "Pt", "Pt", "Pt", "P", "P", "Ga", "Ga", "Ga", "Ga", "Ga", "Ga", "As", "As", "As", "As", "As", "As", "Ga", "Ga", "Ga", "Ga", "Ga", "Ga", "P", "P", "P", "P", "P", "P", "Ga", "Ga", "Ga", "Ga", "Ga", "Ga", "As", "As", "As", "As", "As", "As", "Ga", "Ga", "Ga", "Ga", "Ga", "Ga", "P", "P", "P", "P", "P", "P", "Ga", "Ga", "Ga", "Ga", "Ga", "Ga", "As", "As", "As", "As", "As", "As", "Ga", "Ga", "Ga", "Ga", "Ga", "Ga", "P", "P", "P", "P", "P", "P", "Ga", "Ga", "Ga", "Ga", "Ga", "Ga", "As", "As", "As", "As", "As", "As", "Ga", "Ga", "Ga", "Ga", "Ga", "Ga", "P", "P", "P", "P", "P", "P", "Ga", "Ga", "Ga", "Ga", "Ga", "Ga", "Pt", "As", "As", "Pt", "As", "As", "Pt", "Pt", "As", "As", "Ga", "Ga", "Pt", "Pt", "Pt", "Ga", "Ga", "Ga", "Pt", "Pt", "Pb", "Pb", "Pt", "Ga", "Pb", "Pt", "Pb", "Pt", "Pt", "Pt", "Pt", "Pt", "Pt", "Pt", "Pt", "Pt", "Pb", "Pb", "Pb", "Pb", "Pt", "Pt", "Pt", "Pt", "Pt", "Pt", "Pt", "Pt", "Pt", "Pt", "Pt", "Pt", "Pb", "Pb", "Pb", "Pb", "Pt", "Pt", "Pt", "Pt"], "cartesian_positions_angstrom": [[-1.139, 3.208, -18.354], [-3.95, 5.694, -18.561], [1.25, 4.799, -18.768], [-4.838, 10.943, -18.628], [-6.701, 8.733, -18.315], [-1.831, 7.662, -18.285], [-6.535, 14.306, -18.165], [-8.672, 12.482, -17.61], [-0.631, 0.957, -17.434], [-6.366, 6.228, -17.18], [-6.296, 11.828, -16.501], [1.181, 2.716, -16.858], [-3.008, 4.075, -16.404], [-3.552, 7.078, -16.585], [-5.326, 9.607, -16.44], [0.061, 4.91, -16.628], [-10.737, 12.083, -15.674], [-8.353, 14.025, -15.63], [-8.066, 9.071, -15.344], [-1.294, 6.612, -15.617], [2.258, 4.536, -15.027], [-3.592, 8.84, -14.889], [-8.167, 11.768, -14.501], [-0.164, 2.588, -14.569], [-3.768, 6.066, -14.226], [-6.459, 13.993, -13.844], [1.971, 2.069, -13.51], [-5.969, 6.154, -13.607], [-0.998, 5.826, -13.472], [-4.553, 10.854, -13.32], [1.225, 5.61, -13.303], [-6.467, 11.92, -12.88], [-1.91, 3.811, -13.016], [-1.69, 7.949, -12.922], [-5.671, 8.281, -12.968], [-9.916, 11.808, -12.426], [1.745, 3.848, -12.09], [-3.685, 7.917, -11.397], [-7.435, 7.873, -11.271], [-7.958, 11.755, -11.065], [-3.841, 3.986, -11.253], [-0.362, 3.863, -11.036], [3.864, 3.964, -11.046], [-3.843, 9.832, -9.822], [-3.883, 5.974, -9.83], [-0.05, 5.941, -9.744], [-7.877, 13.746, -9.678], [-7.85, 9.749, -9.747], [-0.077, 1.953, -9.591], [-5.83, 9.818, -8.355], [-5.847, 5.904, -8.341], [-1.992, 5.959, -8.299], [-5.879, 13.716, -8.279], [1.953, 1.968, -8.243], [1.863, 5.868, -8.236], [-5.891, 11.757, -6.959], [-9.824, 11.767, -6.951], [-1.958, 7.897, -6.944], [-5.878, 7.865, -6.975], [1.952, 3.919, -6.912], [-1.981, 3.955, -6.962], [-7.861, 7.862, -5.61], [-7.861, 11.792, -5.61], [-3.93, 3.931, -5.61], [-3.93, 7.862, -5.61], [0.0, 0.0, -5.61], [0.0, 3.931, -5.61], [-7.861, 9.827, -4.171], [-7.861, 13.758, -4.171], [-3.93, 5.896, -4.171], [-3.93, 9.827, -4.171], [0.0, 1.965, -4.171], [0.0, 5.896, -4.171], [-5.896, 13.758, -2.731], [-9.826, 13.758, -2.731], [-1.965, 9.827, -2.731], [-5.896, 9.827, -2.731], [1.965, 5.896, -2.731], [-1.965, 5.896, -2.731], [-5.896, 11.792, -1.39], [-9.826, 11.792, -1.39], [-1.965, 7.862, -1.39], [-5.896, 7.862, -1.39], [1.965, 3.931, -1.39], [-1.965, 3.931, -1.39], [-7.861, 7.862, -0.048], [-7.861, 11.792, -0.048], [-3.93, 3.931, -0.048], [-3.93, 7.862, -0.048], [0.0, 0.0, -0.048], [0.0, 3.931, -0.048], [-7.861, 9.827, 1.39], [-7.861, 13.758, 1.39], [-3.93, 5.896, 1.39], [-3.93, 9.827, 1.39], [0.0, 1.965, 1.39], [0.0, 5.896, 1.39], [-5.896, 13.758, 2.83], [-9.826, 13.758, 2.83], [-1.965, 9.827, 2.83], [-5.896, 9.827, 2.83], [1.965, 5.896, 2.83], [-1.965, 5.896, 2.83], [-5.896, 11.792, 4.172], [-9.826, 11.792, 4.172], [-1.965, 7.862, 4.172], [-5.896, 7.862, 4.172], [1.965, 3.931, 4.172], [-1.965, 3.931, 4.172], [-7.861, 7.862, 5.513], [-7.861, 11.792, 5.513], [-3.93, 3.931, 5.513], [-3.93, 7.862, 5.513], [0.0, 0.0, 5.513], [0.0, 3.931, 5.513], [-7.865, 9.822, 6.936], [-7.893, 13.762, 6.969], [-3.927, 5.897, 6.924], [-3.932, 9.825, 6.959], [0.009, 1.973, 6.953], [0.017, 5.884, 6.954], [-5.896, 13.745, 8.352], [-5.924, 9.776, 8.38], [-1.978, 5.858, 8.37], [-1.939, 9.824, 8.372], [-1.94, 1.997, 8.404], [1.937, 2.049, 8.444], [-5.891, 11.768, 9.702], [-9.849, 11.783, 9.709], [-1.947, 7.838, 9.658], [-5.919, 7.833, 9.763], [-1.978, 3.927, 9.766], [1.938, 4.026, 9.822], [-7.881, 11.952, 10.943], [-3.879, 7.966, 11.03], [-3.959, 11.437, 11.092], [0.025, 0.147, 11.107], [-0.087, 7.658, 11.138], [-0.079, 4.189, 11.267], [1.529, 6.144, 12.482], [-3.576, 5.84, 12.332], [0.051, 2.107, 12.579], [-3.777, 9.662, 12.801], [-8.135, 14.116, 12.897], [-8.185, 9.323, 12.909], [-1.138, 5.958, 12.892], [-7.632, 11.729, 13.307], [-5.825, 10.226, 13.925], [-2.138, 8.139, 13.803], [-2.221, 4.085, 14.146], [-6.732, 7.671, 14.224], [-6.17, 13.883, 14.36], [1.704, 2.69, 14.356], [-4.733, 6.17, 14.434], [0.779, 5.215, 14.569], [-9.48, 12.153, 15.258], [-7.962, 14.564, 16.063], [-6.139, 10.249, 16.323], [-2.855, 3.236, 16.369], [-3.779, 8.847, 16.379], [-8.67, 8.834, 16.392], [1.962, 4.418, 16.608], [-4.404, 5.172, 16.745], [-0.043, 2.526, 16.605], [-6.096, 7.269, 16.618], [-1.506, 6.015, 17.145], [-7.805, 12.222, 17.072], [-2.142, 8.723, 18.644], [-10.486, 12.135, 17.65], [-8.817, 14.331, 18.462], [-4.112, 6.854, 18.587], [-7.289, 9.65, 18.692], [-5.487, 11.561, 18.726], [-1.266, 3.758, 18.856], [0.737, 5.624, 18.708], [-9.909, 10.225, 19.705], [-0.665, 1.138, 19.735], [-3.711, 4.284, 20.049], [-6.794, 7.23, 19.816], [-7.921, 12.144, 19.98], [1.068, 3.338, 20.261], [-1.843, 6.322, 20.128], [-4.794, 9.193, 20.116], [-5.435, 11.687, 21.467], [-7.32, 9.693, 21.477], [-8.293, 14.49, 21.49], [-10.295, 12.586, 21.402], [0.68, 5.847, 21.458], [-1.261, 3.85, 21.75], [-2.438, 8.713, 21.571], [-4.452, 6.748, 21.499], [-7.921, 12.194, 23.121], [1.163, 3.086, 23.2], [-1.996, 6.372, 23.011], [-4.956, 9.211, 23.072], [-9.723, 10.192, 22.696], [-0.836, 1.184, 22.944], [-3.924, 4.309, 22.964], [-6.956, 7.23, 22.792]]}}, {"contact_face": "(100)", "contact_strains_percent": [-4.0, -4.0], "area_angstrom2": 77.2, "formula": "As23Ga46P23Pb15Pt58", "electron_barrier_eV": 1.23, "hole_barrier_eV": 0.58, "interface_energy_J_per_m2": -0.48, "k_mesh": [4, 4, 1], "largest_force_eV_per_angstrom": 0.058, "relaxation_settled": true, "thickest_mixed_layer_angstrom": 3.2, "contact_atoms": 73, "contact_atoms_over_3.6_angstrom_from_the_semiconductors": 34, "structure_from_the_learned_potential": {"lattice_angstrom": [[-7.861, 3.931, 0.0], [-3.93, -7.861, 0.0], [2.749, -2.279, 41.601]], "species": ["Pt", "Pt", "Pt", "Pt", "Pb", "Pb", "Pb", "Pb", "Pb", "P", "Ga", "P", "Pt", "Pt", "Pt", "Pt", "Ga", "Pt", "Pt", "Pt", "Pt", "Pt", "Ga", "P", "Ga", "Pt", "Pt", "Pt", "Ga", "Ga", "As", "As", "As", "As", "As", "Ga", "Ga", "Ga", "Ga", "Ga", "P", "P", "P", "P", "P", "Ga", "Ga", "Ga", "Ga", "Ga", "As", "As", "As", "As", "As", "Ga", "Ga", "Ga", "Ga", "Ga", "P", "P", "P", "P", "P", "Ga", "Ga", "Ga", "Ga", "Ga", "As", "As", "As", "As", "As", "Ga", "Ga", "Ga", "Ga", "Ga", "P", "P", "P", "P", "P", "Ga", "Ga", "Ga", "Ga", "Ga", "As", "As", "As", "As", "As", "Ga", "Ga", "Ga", "Ga", "Ga", "P", "P", "P", "P", "P", "As", "Pt", "Ga", "Pt", "Pt", "Ga", "Pt", "Ga", "As", "Pt", "Pt", "Ga", "Pt", "Pt", "Pt", "Pt", "Ga", "As", "Pt", "Pt", "Pt", "Pb", "Pb", "Pb", "Pb", "Pt", "Pb", "Pt", "Pt", "Pt", "Pt", "Pt", "Pt", "Pt", "Pt", "Pt", "Pt", "Pt", "Pt", "Pt", "Pt", "Pt", "Pt", "Pt", "Pt", "Pb", "Pb", "Pb", "Pb", "Pb", "Pt", "Pt", "Pt", "Pt", "Pt", "Pt", "Pt", "Pt", "Pt", "Pt"], "cartesian_positions_angstrom": [[-2.14, 0.552, -16.83], [-8.576, -4.324, -16.788], [-2.83, -5.013, -16.736], [-7.988, 1.32, -16.665], [-7.908, -1.582, -16.286], [-5.762, -4.541, -16.36], [-5.057, 0.851, -16.235], [-3.008, -2.147, -16.27], [-11.239, -3.839, -16.224], [-2.876, -5.151, -14.424], [-2.402, 0.53, -14.396], [-7.851, 1.397, -14.378], [-7.517, -3.683, -14.149], [-4.564, -3.27, -13.944], [-4.731, -0.45, -13.641], [-10.114, -3.336, -13.592], [-6.846, -1.579, -13.207], [-9.553, 0.41, -13.264], [-4.646, -6.002, -13.077], [-0.834, -0.854, -13.02], [-6.113, 1.851, -12.994], [-3.466, 1.722, -12.499], [-3.089, -1.688, -12.343], [-6.056, -4.257, -12.32], [-9.607, -1.559, -11.751], [-7.42, -0.113, -11.324], [-8.517, -3.876, -11.273], [-3.835, -4.036, -11.266], [-11.072, -4.061, -11.096], [-4.942, 0.077, -11.054], [-3.938, -2.011, -9.824], [-7.824, 1.817, -9.791], [-7.856, -2.008, -9.755], [-7.977, -5.789, -9.762], [-3.896, -5.936, -9.738], [-1.948, -1.929, -8.367], [-5.935, -5.92, -8.37], [-5.877, -2.035, -8.294], [-9.824, -1.904, -8.252], [-5.968, 1.968, -8.241], [-9.823, -3.908, -6.94], [-1.967, -3.872, -6.952], [-5.895, -3.981, -6.964], [-5.892, -0.038, -6.96], [-1.972, 0.005, -6.984], [-7.861, -3.931, -5.61], [-7.861, 0.0, -5.61], [-3.93, -3.931, -5.61], [-3.93, 0.0, -5.61], [0.0, 0.0, -5.61], [-7.861, -1.965, -4.171], [-7.861, 1.965, -4.171], [-3.93, -1.965, -4.171], [-3.93, 1.965, -4.171], [-3.93, -5.896, -4.171], [-9.826, -1.965, -2.731], [-1.965, -1.965, -2.731], [-5.896, -1.965, -2.731], [-5.896, 1.965, -2.731], [-5.896, -5.896, -2.731], [-9.826, -3.931, -1.39], [-1.965, -3.931, -1.39], [-5.896, -3.931, -1.39], [-5.896, 0.0, -1.39], [-1.965, 0.0, -1.39], [-7.861, -3.931, -0.048], [-7.861, 0.0, -0.048], [-3.93, -3.931, -0.048], [-3.93, 0.0, -0.048], [0.0, 0.0, -0.048], [-7.861, -1.965, 1.39], [-7.861, 1.965, 1.39], [-3.93, -1.965, 1.39], [-3.93, 1.965, 1.39], [-3.93, -5.896, 1.39], [-9.826, -1.965, 2.83], [-1.965, -1.965, 2.83], [-5.896, -1.965, 2.83], [-5.896, 1.965, 2.83], [-5.896, -5.896, 2.83], [-9.826, -3.931, 4.172], [-1.965, -3.931, 4.172], [-5.896, -3.931, 4.172], [-5.896, 0.0, 4.172], [-1.965, 0.0, 4.172], [-7.861, -3.931, 5.513], [-7.861, 0.0, 5.513], [-3.93, -3.931, 5.513], [-3.93, 0.0, 5.513], [0.0, 0.0, 5.513], [-7.876, -1.962, 6.996], [-7.867, 1.956, 6.931], [-3.945, -1.978, 6.962], [-3.945, 1.97, 6.96], [-3.874, -5.886, 6.906], [-5.827, -5.82, 8.296], [-1.957, -2.006, 8.385], [-5.94, 2.018, 8.406], [-5.897, -1.977, 8.44], [-9.858, -1.962, 8.459], [-1.739, 0.054, 9.545], [-5.844, 0.025, 9.757], [-2.117, -3.925, 9.781], [-9.906, -3.928, 9.808], [-6.011, -3.976, 9.804], [-3.729, 0.4, 10.727], [-7.953, -4.415, 11.001], [-4.06, -3.425, 11.092], [-0.075, -0.184, 11.126], [-6.469, -0.149, 11.948], [-7.865, -2.173, 11.934], [-9.394, -0.23, 12.014], [-6.17, 2.411, 12.221], [-1.628, -1.683, 12.416], [-5.673, -4.841, 12.493], [-4.016, -1.322, 12.418], [-3.344, -6.055, 12.639], [-3.984, 1.458, 13.038], [-3.661, -3.668, 13.852], [-7.83, 3.499, 13.933], [-6.191, -2.109, 13.948], [-7.844, -4.083, 14.005], [-5.755, -6.605, 14.188], [-9.181, -1.949, 14.202], [-6.351, 1.033, 14.359], [-9.029, 0.974, 14.475], [-2.743, -1.301, 16.084], [-10.827, -2.995, 16.226], [-5.231, -3.714, 16.176], [-7.38, -0.704, 16.271], [-8.025, -3.443, 16.478], [-4.626, 1.668, 16.358], [-2.429, -4.245, 16.555], [-7.677, 2.23, 16.546], [-5.707, -6.412, 16.639], [-3.813, -2.562, 18.406], [-6.945, -4.898, 18.607], [-6.227, 0.605, 18.496], [-9.247, -1.787, 18.603], [-0.726, -0.192, 18.615], [-4.132, -5.291, 18.628], [-3.457, 0.181, 18.524], [-6.512, -2.175, 18.515], [-9.754, -4.506, 18.469], [-8.97, 0.986, 18.617], [-2.61, -4.13, 20.872], [-5.768, -6.483, 20.704], [-4.996, -0.998, 20.592], [-8.107, -3.363, 20.691], [-7.35, 2.186, 20.675], [-5.326, -3.73, 20.762], [-4.605, 1.754, 20.695], [-7.74, -0.592, 20.74], [-10.856, -2.938, 20.755], [-2.276, -1.398, 20.753], [-3.784, -2.57, 23.099], [-6.911, -4.94, 22.839], [-6.187, 0.571, 22.815], [-9.288, -1.772, 22.994], [-0.672, -0.208, 22.821], [-4.152, -5.303, 22.992], [-3.462, 0.157, 22.846], [-6.53, -2.171, 22.83], [-9.643, -4.518, 22.828], [-8.941, 0.974, 22.957]]}, "structure_relaxed_in_r2scan": {"lattice_angstrom": [[-7.861, 3.931, 0.0], [-3.93, -7.861, 0.0], [2.826, -2.26, 41.544]], "species": ["Pt", "Pt", "Pt", "Pt", "Pb", "Pb", "Pb", "Pb", "Pb", "P", "Ga", "P", "Pt", "Pt", "Pt", "Pt", "Ga", "Pt", "Pt", "Pt", "Pt", "Pt", "Ga", "P", "Ga", "Pt", "Pt", "Pt", "Ga", "Ga", "As", "As", "As", "As", "As", "Ga", "Ga", "Ga", "Ga", "Ga", "P", "P", "P", "P", "P", "Ga", "Ga", "Ga", "Ga", "Ga", "As", "As", "As", "As", "As", "Ga", "Ga", "Ga", "Ga", "Ga", "P", "P", "P", "P", "P", "Ga", "Ga", "Ga", "Ga", "Ga", "As", "As", "As", "As", "As", "Ga", "Ga", "Ga", "Ga", "Ga", "P", "P", "P", "P", "P", "Ga", "Ga", "Ga", "Ga", "Ga", "As", "As", "As", "As", "As", "Ga", "Ga", "Ga", "Ga", "Ga", "P", "P", "P", "P", "P", "As", "Pt", "Ga", "Pt", "Pt", "Ga", "Pt", "Ga", "As", "Pt", "Pt", "Ga", "Pt", "Pt", "Pt", "Pt", "Ga", "As", "Pt", "Pt", "Pt", "Pb", "Pb", "Pb", "Pb", "Pt", "Pb", "Pt", "Pt", "Pt", "Pt", "Pt", "Pt", "Pt", "Pt", "Pt", "Pt", "Pt", "Pt", "Pt", "Pt", "Pt", "Pt", "Pt", "Pt", "Pb", "Pb", "Pb", "Pb", "Pb", "Pt", "Pt", "Pt", "Pt", "Pt", "Pt", "Pt", "Pt", "Pt", "Pt"], "cartesian_positions_angstrom": [[-2.186, 0.562, -16.758], [-8.67, -4.38, -16.734], [-2.997, -5.006, -16.684], [-8.023, 1.259, -16.652], [-8.07, -1.627, -16.345], [-5.848, -4.537, -16.365], [-5.1, 0.786, -16.237], [-2.978, -2.135, -16.273], [-11.307, -3.886, -16.2], [-2.863, -5.238, -14.4], [-2.391, 0.58, -14.335], [-7.826, 1.288, -14.369], [-7.492, -3.651, -14.21], [-4.518, -3.268, -14.042], [-4.712, -0.421, -13.646], [-10.086, -3.386, -13.574], [-6.742, -1.655, -13.106], [-9.601, 0.393, -13.331], [-4.59, -6.061, -12.947], [-0.794, -0.896, -13.072], [-6.106, 1.824, -12.989], [-3.464, 1.833, -12.464], [-3.067, -1.698, -12.382], [-5.969, -4.233, -12.405], [-9.618, -1.525, -11.747], [-7.408, -0.132, -11.291], [-8.629, -3.85, -11.201], [-3.879, -4.0, -11.24], [-11.159, -4.029, -11.111], [-4.927, 0.105, -11.065], [-3.903, -1.944, -9.818], [-7.822, 1.815, -9.778], [-7.846, -2.006, -9.724], [-7.944, -5.766, -9.766], [-3.906, -5.943, -9.71], [-1.938, -1.922, -8.35], [-5.928, -5.903, -8.351], [-5.846, -2.039, -8.298], [-9.815, -1.892, -8.246], [-5.948, 1.968, -8.244], [-9.819, -3.903, -6.941], [-1.972, -3.864, -6.944], [-5.889, -3.97, -6.953], [-5.889, -0.036, -6.962], [-1.97, 0.012, -6.973], [-7.861, -3.931, -5.61], [-7.861, 0.0, -5.61], [-3.93, -3.931, -5.61], [-3.93, 0.0, -5.61], [0.0, 0.0, -5.61], [-7.861, -1.965, -4.171], [-7.861, 1.965, -4.171], [-3.93, -1.965, -4.171], [-3.93, 1.965, -4.171], [-3.93, -5.896, -4.171], [-9.826, -1.965, -2.731], [-1.965, -1.965, -2.731], [-5.896, -1.965, -2.731], [-5.896, 1.965, -2.731], [-5.896, -5.896, -2.731], [-9.826, -3.931, -1.39], [-1.965, -3.931, -1.39], [-5.896, -3.931, -1.39], [-5.896, 0.0, -1.39], [-1.965, 0.0, -1.39], [-7.861, -3.931, -0.048], [-7.861, 0.0, -0.048], [-3.93, -3.931, -0.048], [-3.93, 0.0, -0.048], [0.0, 0.0, -0.048], [-7.861, -1.965, 1.39], [-7.861, 1.965, 1.39], [-3.93, -1.965, 1.39], [-3.93, 1.965, 1.39], [-3.93, -5.896, 1.39], [-9.826, -1.965, 2.83], [-1.965, -1.965, 2.83], [-5.896, -1.965, 2.83], [-5.896, 1.965, 2.83], [-5.896, -5.896, 2.83], [-9.826, -3.931, 4.172], [-1.965, -3.931, 4.172], [-5.896, -3.931, 4.172], [-5.896, 0.0, 4.172], [-1.965, 0.0, 4.172], [-7.861, -3.931, 5.513], [-7.861, 0.0, 5.513], [-3.93, -3.931, 5.513], [-3.93, 0.0, 5.513], [0.0, 0.0, 5.513], [-7.88, -1.96, 6.989], [-7.876, 1.958, 6.938], [-3.938, -1.98, 6.96], [-3.951, 1.969, 6.962], [-3.87, -5.89, 6.914], [-5.835, -5.831, 8.293], [-1.963, -2.002, 8.397], [-5.947, 2.01, 8.409], [-5.898, -1.992, 8.422], [-9.847, -1.954, 8.47], [-1.755, 0.055, 9.554], [-5.847, -0.007, 9.72], [-2.146, -3.916, 9.794], [-9.888, -3.922, 9.81], [-6.026, -3.984, 9.774], [-3.751, 0.424, 10.709], [-7.952, -4.445, 11.003], [-4.076, -3.437, 11.105], [-0.046, -0.209, 11.082], [-6.475, -0.196, 11.911], [-7.905, -2.193, 11.907], [-9.411, -0.227, 12.032], [-6.161, 2.375, 12.264], [-1.612, -1.672, 12.411], [-5.628, -4.836, 12.519], [-4.001, -1.31, 12.403], [-3.331, -6.077, 12.65], [-3.939, 1.492, 13.074], [-3.656, -3.625, 13.904], [-7.814, 3.464, 13.924], [-6.157, -2.142, 13.868], [-7.843, -4.057, 13.991], [-5.725, -6.625, 14.205], [-9.154, -1.926, 14.19], [-6.334, 0.894, 14.351], [-9.046, 1.024, 14.505], [-2.524, -1.299, 16.304], [-10.828, -2.992, 16.212], [-5.224, -3.678, 16.188], [-7.41, -0.718, 16.285], [-8.008, -3.448, 16.458], [-4.601, 1.662, 16.295], [-2.438, -4.245, 16.546], [-7.546, 2.198, 16.534], [-5.723, -6.377, 16.63], [-3.84, -2.563, 18.407], [-6.947, -4.88, 18.606], [-6.227, 0.637, 18.489], [-9.273, -1.771, 18.582], [-0.704, -0.176, 18.612], [-4.146, -5.272, 18.622], [-3.478, 0.217, 18.52], [-6.536, -2.154, 18.511], [-9.735, -4.496, 18.443], [-8.964, 0.991, 18.642], [-2.641, -4.101, 20.904], [-5.789, -6.462, 20.699], [-4.997, -0.993, 20.562], [-8.15, -3.356, 20.652], [-7.347, 2.204, 20.699], [-5.352, -3.716, 20.758], [-4.62, 1.754, 20.693], [-7.761, -0.579, 20.726], [-10.871, -2.914, 20.731], [-2.282, -1.384, 20.728], [-3.8, -2.57, 23.069], [-6.95, -4.924, 22.846], [-6.192, 0.576, 22.814], [-9.301, -1.754, 22.974], [-0.687, -0.206, 22.8], [-4.167, -5.321, 22.972], [-3.468, 0.15, 22.823], [-6.563, -2.148, 22.779], [-9.67, -4.501, 22.803], [-8.95, 0.992, 22.974]]}}, {"contact_face": "(110)", "contact_strains_percent": [1.8, -4.0], "area_angstrom2": 92.7, "formula": "As24Ga55P30Pb17Pt58", "electron_barrier_eV": 1.03, "hole_barrier_eV": 0.78, "interface_energy_J_per_m2": -0.16, "rough_electron_barriers_at_the_semiconductors_upper_and_lower_faces_from_the_field_in_its_middle_eV": [0.92, 1.14], "k_mesh": [4, 2, 1], "largest_force_eV_per_angstrom": 0.09, "relaxation_settled": true, "thickest_mixed_layer_angstrom": 4.5, "contact_atoms": 75, "contact_atoms_over_3.6_angstrom_from_the_semiconductors": 32, "structure_from_the_learned_potential": {"lattice_angstrom": [[0.0, 7.861, 0.0], [-11.791, 0.0, 0.0], [-5.608, -3.449, 39.18]], "species": ["Pt", "Pt", "Pt", "Pt", "Pt", "Pt", "Pt", "Pt", "Pt", "Pb", "P", "Pb", "Pb", "Pb", "P", "P", "Pt", "Pt", "Pt", "Pt", "P", "Pt", "Pt", "Ga", "Pb", "Pt", "Pt", "Pt", "P", "Pt", "P", "Ga", "Ga", "Pt", "Pt", "Ga", "Ga", "Ga", "As", "As", "As", "As", "As", "As", "Ga", "Ga", "Ga", "Ga", "Ga", "Ga", "P", "P", "P", "P", "P", "P", "Ga", "Ga", "Ga", "Ga", "Ga", "Ga", "As", "As", "As", "As", "As", "As", "Ga", "Ga", "Ga", "Ga", "Ga", "Ga", "P", "P", "P", "P", "P", "P", "Ga", "Ga", "Ga", "Ga", "Ga", "Ga", "As", "As", "As", "As", "As", "As", "Ga", "Ga", "Ga", "Ga", "Ga", "Ga", "P", "P", "P", "P", "P", "P", "Ga", "Ga", "Ga", "Ga", "Ga", "Ga", "As", "As", "As", "As", "As", "As", "Ga", "Ga", "Ga", "Ga", "Ga", "Ga", "P", "P", "P", "P", "P", "P", "Pt", "Pt", "Pt", "Ga", "Ga", "Ga", "Pt", "Ga", "Ga", "Pt", "Ga", "Pt", "Pt", "Ga", "Pt", "Pt", "Pt", "Pb", "Pb", "Pb", "Pb", "Pt", "Pt", "Pt", "Pt", "Pt", "Pt", "Pt", "Pt", "Pt", "Pt", "Pt", "Pb", "Pb", "Pb", "Pb", "Pt", "Pt", "Pt", "Pt", "Pt", "Pt", "Pt", "Pt", "Pt", "Pt", "Pt", "Pt", "Pb", "Pb", "Pb", "Pb", "Pt", "Pt", "Pt", "Pt"], "cartesian_positions_angstrom": [[-5.334, 5.68, -17.511], [-2.116, 5.627, -17.463], [-11.084, 5.617, -17.338], [-8.192, 5.708, -17.375], [-5.356, 1.64, -17.38], [-2.118, 1.618, -17.326], [-8.177, 1.577, -17.288], [-11.111, 1.63, -17.156], [-3.712, 7.429, -15.966], [-6.613, 3.781, -15.966], [-3.747, 2.367, -15.86], [-6.712, 7.543, -15.719], [-0.774, 3.733, -15.711], [-0.746, 7.487, -15.569], [-9.612, 5.568, -15.483], [-9.568, 1.522, -15.395], [-3.715, 4.646, -15.407], [-8.798, 3.576, -14.217], [-9.838, 7.444, -14.093], [-3.587, 1.323, -13.862], [-3.883, 6.451, -13.813], [-11.122, 2.062, -13.583], [-11.066, 4.92, -13.412], [-7.812, 5.829, -13.115], [-6.467, 2.297, -13.026], [-2.649, 3.744, -12.878], [-5.908, 7.556, -12.916], [-5.405, 4.808, -12.944], [-1.488, 1.8, -12.857], [-2.008, 7.404, -12.565], [-1.108, 5.309, -12.129], [-11.411, 0.232, -11.606], [-10.324, 3.424, -11.562], [-9.637, 6.352, -11.477], [-7.92, 3.916, -11.354], [-4.132, 0.097, -11.201], [-7.612, 7.794, -11.064], [-4.184, 3.997, -10.98], [-0.086, 5.977, -9.963], [-11.603, 2.04, -9.878], [-7.815, 1.994, -9.771], [-3.939, 6.018, -9.695], [-3.938, 1.997, -9.684], [-7.894, 5.693, -9.645], [-1.844, 2.072, -8.404], [-1.94, 6.0, -8.308], [-9.791, 1.846, -8.31], [-5.898, 1.996, -8.269], [-9.925, 5.722, -8.298], [-5.857, 5.941, -8.235], [-9.842, 7.75, -6.985], [-9.837, 3.804, -6.936], [-5.913, 7.898, -6.93], [-5.901, 3.952, -6.937], [-1.935, 7.959, -6.987], [-1.942, 3.995, -6.993], [-7.861, 7.862, -5.61], [-7.861, 3.931, -5.61], [-3.93, 7.862, -5.61], [-3.93, 3.931, -5.61], [0.0, 0.0, -5.61], [0.0, 3.931, -5.61], [-7.861, 1.965, -4.171], [-7.861, 5.896, -4.171], [-3.93, 1.965, -4.171], [-3.93, 5.896, -4.171], [-11.791, 1.965, -4.171], [-11.791, 5.896, -4.171], [-9.826, 1.965, -2.731], [-9.826, 5.896, -2.731], [-5.896, 1.965, -2.731], [-5.896, 5.896, -2.731], [-1.965, 1.965, -2.731], [-1.965, 5.896, -2.731], [-9.826, 7.862, -1.39], [-9.826, 3.931, -1.39], [-5.896, 7.862, -1.39], [-5.896, 3.931, -1.39], [-1.965, 7.862, -1.39], [-1.965, 3.931, -1.39], [-7.861, 7.862, -0.048], [-7.861, 3.931, -0.048], [-3.93, 7.862, -0.048], [-3.93, 3.931, -0.048], [0.0, 0.0, -0.048], [0.0, 3.931, -0.048], [-7.861, 1.965, 1.39], [-7.861, 5.896, 1.39], [-3.93, 1.965, 1.39], [-3.93, 5.896, 1.39], [-11.791, 1.965, 1.39], [-11.791, 5.896, 1.39], [-9.826, 1.965, 2.83], [-9.826, 5.896, 2.83], [-5.896, 1.965, 2.83], [-5.896, 5.896, 2.83], [-1.965, 1.965, 2.83], [-1.965, 5.896, 2.83], [-9.826, 7.862, 4.172], [-9.826, 3.931, 4.172], [-5.896, 7.862, 4.172], [-5.896, 3.931, 4.172], [-1.965, 7.862, 4.172], [-1.965, 3.931, 4.172], [-7.861, 7.862, 5.513], [-7.861, 3.931, 5.513], [-3.93, 7.862, 5.513], [-3.93, 3.931, 5.513], [0.0, 0.0, 5.513], [0.0, 3.931, 5.513], [-7.796, 1.968, 6.974], [-7.853, 5.902, 6.985], [-3.988, 1.953, 6.959], [-3.987, 5.903, 6.94], [-11.791, 1.948, 6.978], [-11.745, 5.904, 6.951], [-1.962, 6.043, 8.214], [-9.781, 1.903, 8.332], [-2.019, 1.738, 8.33], [-9.805, 5.982, 8.429], [-5.919, 5.951, 8.48], [-5.886, 1.968, 8.551], [-5.849, 4.018, 9.828], [-5.814, -0.004, 9.875], [-9.851, 0.062, 9.965], [-2.03, 7.738, 9.966], [-1.971, 3.326, 10.07], [-10.121, 4.346, 10.13], [-2.755, 5.459, 10.451], [-9.058, 2.351, 10.649], [-11.737, 2.971, 11.028], [-3.622, 2.239, 11.252], [-0.117, 0.364, 11.307], [-7.648, 0.159, 11.362], [-3.991, 7.698, 11.376], [-7.407, 4.058, 11.643], [-9.921, 6.093, 11.73], [-4.735, 4.371, 11.898], [-1.006, 4.927, 12.106], [-7.845, 6.118, 13.024], [-7.735, 2.0, 13.069], [-5.32, 6.482, 13.164], [-4.973, 1.798, 13.218], [-11.731, 6.712, 13.35], [-0.209, 1.716, 13.435], [-2.545, 0.198, 13.853], [-9.542, 3.986, 14.146], [-3.349, 4.036, 14.292], [-9.553, 0.301, 14.343], [-6.332, 4.089, 14.28], [-0.566, 4.196, 14.433], [-6.512, 0.152, 14.68], [-4.767, 6.11, 15.68], [-2.023, 6.172, 15.81], [-2.052, 2.12, 15.854], [-7.99, 5.965, 15.852], [-7.949, 2.269, 15.899], [-4.888, 2.126, 15.933], [-10.785, 6.06, 15.947], [-10.851, 2.222, 15.971], [-6.318, 4.17, 17.254], [-0.587, 4.159, 17.371], [-6.402, 0.151, 17.406], [-0.51, 0.185, 17.222], [-9.358, 4.127, 17.404], [-3.466, 4.143, 17.345], [-9.323, 0.195, 17.319], [-3.478, 0.172, 17.293], [-4.919, 6.107, 18.844], [-7.863, 6.061, 18.815], [-10.805, 6.126, 18.84], [-2.005, 6.154, 18.828], [-4.894, 2.112, 18.848], [-7.816, 2.191, 18.772], [-10.85, 2.144, 18.796], [-2.02, 2.095, 18.836], [-3.48, 4.158, 20.304], [-9.324, 4.122, 20.287], [-3.466, 0.144, 20.434], [-9.316, 0.243, 20.311], [-6.339, 4.128, 20.306], [-0.545, 4.152, 20.226], [-6.393, 0.15, 20.363], [-0.529, 0.186, 20.28]]}, "structure_relaxed_in_r2scan": {"lattice_angstrom": [[0.0, 7.861, 0.0], [-11.791, 0.0, 0.0], [-5.638, -3.426, 39.191]], "species": ["Pt", "Pt", "Pt", "Pt", "Pt", "Pt", "Pt", "Pt", "Pt", "Pb", "P", "Pb", "Pb", "Pb", "P", "P", "Pt", "Pt", "Pt", "Pt", "P", "Pt", "Pt", "Ga", "Pb", "Pt", "Pt", "Pt", "P", "Pt", "P", "Ga", "Ga", "Pt", "Pt", "Ga", "Ga", "Ga", "As", "As", "As", "As", "As", "As", "Ga", "Ga", "Ga", "Ga", "Ga", "Ga", "P", "P", "P", "P", "P", "P", "Ga", "Ga", "Ga", "Ga", "Ga", "Ga", "As", "As", "As", "As", "As", "As", "Ga", "Ga", "Ga", "Ga", "Ga", "Ga", "P", "P", "P", "P", "P", "P", "Ga", "Ga", "Ga", "Ga", "Ga", "Ga", "As", "As", "As", "As", "As", "As", "Ga", "Ga", "Ga", "Ga", "Ga", "Ga", "P", "P", "P", "P", "P", "P", "Ga", "Ga", "Ga", "Ga", "Ga", "Ga", "As", "As", "As", "As", "As", "As", "Ga", "Ga", "Ga", "Ga", "Ga", "Ga", "P", "P", "P", "P", "P", "P", "Pt", "Pt", "Pt", "Ga", "Ga", "Ga", "Pt", "Ga", "Ga", "Pt", "Ga", "Pt", "Pt", "Ga", "Pt", "Pt", "Pt", "Pb", "Pb", "Pb", "Pb", "Pt", "Pt", "Pt", "Pt", "Pt", "Pt", "Pt", "Pt", "Pt", "Pt", "Pt", "Pb", "Pb", "Pb", "Pb", "Pt", "Pt", "Pt", "Pt", "Pt", "Pt", "Pt", "Pt", "Pt", "Pt", "Pt", "Pt", "Pb", "Pb", "Pb", "Pb", "Pt", "Pt", "Pt", "Pt"], "cartesian_positions_angstrom": [[-5.329, 5.656, -17.482], [-2.105, 5.573, -17.465], [-11.085, 5.59, -17.296], [-8.171, 5.708, -17.332], [-5.292, 1.613, -17.411], [-2.17, 1.639, -17.41], [-8.125, 1.561, -17.319], [-11.154, 1.729, -17.12], [-3.715, 7.415, -16.029], [-6.594, 3.745, -15.956], [-3.724, 2.368, -15.881], [-6.717, 7.556, -15.72], [-0.761, 3.772, -15.664], [-0.734, 7.532, -15.688], [-9.597, 5.608, -15.466], [-9.522, 1.553, -15.452], [-3.66, 4.622, -15.366], [-8.815, 3.637, -14.241], [-9.876, 7.498, -14.148], [-3.552, 1.297, -13.907], [-3.839, 6.497, -13.849], [-11.099, 2.106, -13.674], [-11.071, 4.971, -13.399], [-7.762, 5.813, -13.11], [-6.376, 2.335, -13.025], [-2.564, 3.666, -12.79], [-5.885, 7.575, -12.928], [-5.315, 4.858, -12.946], [-1.415, 1.705, -12.9], [-2.016, 7.356, -12.558], [-1.081, 5.282, -12.05], [-11.41, 0.254, -11.549], [-10.256, 3.388, -11.644], [-9.611, 6.396, -11.524], [-7.866, 3.902, -11.368], [-4.117, 0.046, -11.188], [-7.565, 7.807, -11.06], [-4.161, 4.001, -10.967], [-0.118, 6.002, -9.912], [-11.617, 2.121, -9.882], [-7.828, 1.991, -9.78], [-3.964, 6.003, -9.645], [-3.933, 1.972, -9.693], [-7.904, 5.704, -9.693], [-1.848, 2.059, -8.397], [-1.96, 5.99, -8.276], [-9.803, 1.862, -8.315], [-5.909, 1.988, -8.285], [-9.91, 5.725, -8.315], [-5.9, 5.937, -8.226], [-9.843, 7.759, -6.987], [-9.833, 3.82, -6.927], [-5.916, 7.898, -6.926], [-5.904, 3.943, -6.938], [-1.941, 7.957, -6.971], [-1.95, 3.982, -6.977], [-7.861, 7.862, -5.61], [-7.861, 3.931, -5.61], [-3.93, 7.862, -5.61], [-3.93, 3.931, -5.61], [0.0, 0.0, -5.61], [0.0, 3.931, -5.61], [-7.861, 1.965, -4.171], [-7.861, 5.896, -4.171], [-3.93, 1.965, -4.171], [-3.93, 5.896, -4.171], [-11.791, 1.965, -4.171], [-11.791, 5.896, -4.171], [-9.826, 1.965, -2.731], [-9.826, 5.896, -2.731], [-5.896, 1.965, -2.731], [-5.896, 5.896, -2.731], [-1.965, 1.965, -2.731], [-1.965, 5.896, -2.731], [-9.826, 7.862, -1.39], [-9.826, 3.931, -1.39], [-5.896, 7.862, -1.39], [-5.896, 3.931, -1.39], [-1.965, 7.862, -1.39], [-1.965, 3.931, -1.39], [-7.861, 7.862, -0.048], [-7.861, 3.931, -0.048], [-3.93, 7.862, -0.048], [-3.93, 3.931, -0.048], [0.0, 0.0, -0.048], [0.0, 3.931, -0.048], [-7.861, 1.965, 1.39], [-7.861, 5.896, 1.39], [-3.93, 1.965, 1.39], [-3.93, 5.896, 1.39], [-11.791, 1.965, 1.39], [-11.791, 5.896, 1.39], [-9.826, 1.965, 2.83], [-9.826, 5.896, 2.83], [-5.896, 1.965, 2.83], [-5.896, 5.896, 2.83], [-1.965, 1.965, 2.83], [-1.965, 5.896, 2.83], [-9.826, 7.862, 4.172], [-9.826, 3.931, 4.172], [-5.896, 7.862, 4.172], [-5.896, 3.931, 4.172], [-1.965, 7.862, 4.172], [-1.965, 3.931, 4.172], [-7.861, 7.862, 5.513], [-7.861, 3.931, 5.513], [-3.93, 7.862, 5.513], [-3.93, 3.931, 5.513], [0.0, 0.0, 5.513], [0.0, 3.931, 5.513], [-7.799, 1.971, 6.971], [-7.825, 5.909, 6.972], [-3.995, 1.956, 6.968], [-3.965, 5.901, 6.949], [-11.783, 1.955, 6.977], [-11.742, 5.898, 6.942], [-1.934, 6.05, 8.251], [-9.784, 1.92, 8.353], [-2.009, 1.75, 8.331], [-9.788, 5.99, 8.4], [-5.892, 5.98, 8.492], [-5.903, 1.974, 8.564], [-5.907, 4.032, 9.807], [-5.837, 0.015, 9.899], [-9.842, 0.059, 9.927], [-2.033, 7.764, 9.928], [-1.957, 3.368, 10.041], [-10.144, 4.364, 10.082], [-2.76, 5.481, 10.491], [-9.041, 2.416, 10.671], [-11.706, 2.948, 10.978], [-3.598, 2.257, 11.241], [-0.119, 0.315, 11.292], [-7.698, 0.151, 11.358], [-3.97, 7.73, 11.4], [-7.373, 4.043, 11.718], [-9.907, 6.075, 11.714], [-4.769, 4.343, 11.868], [-0.996, 4.896, 12.099], [-7.849, 6.124, 13.049], [-7.729, 1.972, 13.105], [-5.279, 6.472, 13.134], [-4.943, 1.813, 13.244], [-11.728, 6.67, 13.345], [-0.195, 1.682, 13.416], [-2.556, 0.227, 13.847], [-9.455, 3.995, 14.279], [-3.327, 4.013, 14.252], [-9.569, 0.289, 14.352], [-6.326, 4.081, 14.34], [-0.491, 4.145, 14.402], [-6.47, 0.118, 14.666], [-4.688, 6.074, 15.619], [-1.979, 6.156, 15.747], [-2.124, 2.118, 15.857], [-8.079, 5.994, 15.869], [-7.965, 2.207, 15.948], [-4.929, 2.137, 15.956], [-10.868, 6.054, 15.96], [-10.91, 2.195, 15.961], [-6.347, 4.202, 17.246], [-0.626, 4.139, 17.377], [-6.379, 0.128, 17.379], [-0.578, 0.186, 17.235], [-9.391, 4.097, 17.437], [-3.472, 4.135, 17.403], [-9.386, 0.196, 17.322], [-3.478, 0.15, 17.283], [-4.937, 6.108, 18.853], [-7.885, 6.092, 18.798], [-10.823, 6.132, 18.835], [-2.034, 6.145, 18.86], [-4.897, 2.108, 18.86], [-7.778, 2.17, 18.766], [-10.893, 2.116, 18.798], [-2.055, 2.085, 18.896], [-3.522, 4.165, 20.371], [-9.328, 4.087, 20.251], [-3.484, 0.163, 20.455], [-9.34, 0.266, 20.296], [-6.36, 4.141, 20.286], [-0.535, 4.148, 20.207], [-6.4, 0.164, 20.33], [-0.522, 0.18, 20.292]]}}, {"contact_face": "(100)", "contact_strains_percent": [-4.0, -4.0], "area_angstrom2": 61.8, "formula": "As20Ga42P20Pb12Pt43", "electron_barrier_eV": 1.06, "hole_barrier_eV": 0.74, "interface_energy_J_per_m2": -0.11, "rough_electron_barriers_at_the_semiconductors_upper_and_lower_faces_from_the_field_in_its_middle_eV": [0.92, 1.21], "k_mesh": [4, 4, 1], "largest_force_eV_per_angstrom": 0.068, "relaxation_settled": true, "thickest_mixed_layer_angstrom": 2.9, "contact_atoms": 55, "contact_atoms_over_3.6_angstrom_from_the_semiconductors": 33, "structure_from_the_learned_potential": {"lattice_angstrom": [[7.861, 0.0, 0.0], [0.0, 7.861, 0.0], [-0.048, -2.509, 43.481]], "species": ["Pt", "Pb", "Pb", "Pb", "Pt", "Pb", "Pt", "Pt", "P", "P", "P", "Pt", "Pt", "Pt", "Pt", "P", "Pt", "Ga", "Pt", "Ga", "Ga", "Pt", "Ga", "As", "As", "As", "As", "Ga", "Ga", "Ga", "Ga", "P", "P", "P", "P", "Ga", "Ga", "Ga", "Ga", "As", "As", "As", "As", "Ga", "Ga", "Ga", "Ga", "P", "P", "P", "P", "Ga", "Ga", "Ga", "Ga", "As", "As", "As", "As", "Ga", "Ga", "Ga", "Ga", "P", "P", "P", "P", "Ga", "Ga", "Ga", "Ga", "As", "As", "As", "As", "Ga", "Ga", "Ga", "Ga", "P", "P", "P", "P", "Ga", "Ga", "Ga", "Ga", "As", "As", "As", "As", "Ga", "Ga", "Ga", "Ga", "Ga", "Ga", "Pt", "Pt", "Pt", "Pt", "Pt", "Pt", "Pt", "Pt", "Pb", "Pb", "Pb", "Pb", "Pt", "Pt", "Pt", "Pt", "Pt", "Pt", "Pt", "Pt", "Pt", "Pt", "Pt", "Pt", "Pt", "Pb", "Pt", "Pb", "Pt", "Pb", "Pt", "Pb", "Pt", "Pt", "Pt", "Pt", "Pt", "Pt", "Pt", "Pt"], "cartesian_positions_angstrom": [[2.009, 0.583, -16.635], [4.011, 6.472, -16.419], [4.058, 2.461, -16.391], [7.738, 2.423, -16.295], [1.979, 4.476, -16.521], [7.768, 6.56, -16.198], [5.869, 4.486, -16.355], [3.996, 0.491, -14.441], [1.708, 0.826, -14.328], [1.856, 4.424, -14.213], [5.909, 4.435, -14.033], [7.548, 0.248, -13.41], [-0.022, 3.434, -13.258], [2.132, 6.512, -13.149], [2.644, 2.565, -12.989], [5.484, 0.915, -12.778], [5.304, 6.3, -12.885], [7.738, 5.862, -12.313], [5.215, 3.19, -12.145], [3.374, 4.828, -11.826], [1.288, 0.797, -11.543], [3.685, 0.259, -11.363], [7.338, 3.542, -10.74], [4.133, 2.155, -9.879], [3.743, 6.179, -9.806], [7.741, 5.794, -9.806], [0.129, 1.585, -9.548], [5.761, 5.852, -8.397], [2.126, 2.118, -8.324], [1.86, 5.977, -8.315], [5.878, 1.813, -8.237], [5.882, -0.115, -6.925], [5.885, 3.885, -7.0], [1.981, 7.95, -6.974], [1.975, 4.02, -6.951], [0.0, 0.0, -5.61], [7.861, 3.931, -5.61], [3.93, 7.862, -5.61], [3.93, 3.931, -5.61], [0.0, 1.965, -4.171], [0.0, 5.896, -4.171], [3.93, 1.965, -4.171], [3.93, 5.896, -4.171], [5.896, 1.965, -2.731], [5.896, 5.896, -2.731], [1.965, 1.965, -2.731], [1.965, 5.896, -2.731], [5.896, 0.0, -1.39], [5.896, 3.931, -1.39], [1.965, 7.862, -1.39], [1.965, 3.931, -1.39], [0.0, 0.0, -0.048], [7.861, 3.931, -0.048], [3.93, 7.862, -0.048], [3.93, 3.931, -0.048], [0.0, 1.965, 1.39], [0.0, 5.896, 1.39], [3.93, 1.965, 1.39], [3.93, 5.896, 1.39], [5.896, 1.965, 2.83], [5.896, 5.896, 2.83], [1.965, 1.965, 2.83], [1.965, 5.896, 2.83], [5.896, 0.0, 4.172], [5.896, 3.931, 4.172], [1.965, 7.862, 4.172], [1.965, 3.931, 4.172], [0.0, 0.0, 5.513], [7.861, 3.931, 5.513], [3.93, 7.862, 5.513], [3.93, 3.931, 5.513], [-0.0, 1.964, 6.953], [-0.0, 5.895, 6.953], [3.93, 1.964, 6.955], [3.93, 5.895, 6.955], [5.897, 1.966, 8.386], [1.963, 1.966, 8.386], [5.897, 5.897, 8.386], [1.963, 5.897, 8.386], [5.888, 3.931, 9.738], [5.888, 7.862, 9.737], [1.972, 0.0, 9.738], [1.972, 3.931, 9.738], [0.0, -0.001, 11.06], [-0.0, 3.929, 11.06], [3.931, 3.931, 11.096], [3.931, 7.862, 11.096], [3.923, 5.896, 12.514], [3.924, 1.965, 12.514], [-0.004, 5.894, 12.661], [7.857, 1.963, 12.661], [2.196, 1.969, 14.279], [2.195, 5.9, 14.279], [5.62, 1.968, 14.299], [5.62, 5.899, 14.299], [7.827, 3.931, 14.488], [7.827, 7.863, 14.488], [1.984, 3.934, 15.836], [1.983, 0.004, 15.837], [5.814, 3.933, 15.847], [5.814, 0.002, 15.848], [3.896, 1.967, 16.219], [3.896, 5.899, 16.218], [7.832, 1.968, 16.295], [7.833, 5.899, 16.294], [3.9, 0.001, 18.243], [3.9, 3.93, 18.24], [7.832, 0.0, 18.315], [7.831, 3.93, 18.314], [1.938, 1.967, 18.508], [5.862, 1.967, 18.509], [1.938, 5.895, 18.504], [5.86, 5.896, 18.502], [7.827, 5.892, 20.558], [1.938, 3.929, 20.573], [7.83, 1.966, 20.569], [1.938, 0.001, 20.57], [3.905, 5.892, 20.534], [5.861, 3.934, 20.575], [3.902, 1.967, 20.537], [5.862, -0.005, 20.572], [1.92, 5.89, 22.638], [7.823, 3.922, 22.782], [1.932, 1.975, 22.681], [7.828, 0.01, 22.769], [5.884, 5.891, 22.704], [3.905, 3.932, 22.751], [5.865, 1.966, 22.676], [3.898, -0.001, 22.73], [7.808, 5.894, 24.943], [1.905, 3.922, 24.888], [7.793, 1.978, 24.982], [1.908, 0.033, 24.844], [3.904, 5.901, 24.822], [5.873, 3.948, 24.972], [3.904, 1.969, 24.861], [5.863, -0.01, 24.91]]}, "structure_relaxed_in_r2scan": {"lattice_angstrom": [[7.861, 0.0, 0.0], [0.0, 7.861, 0.0], [-0.071, -2.525, 43.434]], "species": ["Pt", "Pb", "Pb", "Pb", "Pt", "Pb", "Pt", "Pt", "P", "P", "P", "Pt", "Pt", "Pt", "Pt", "P", "Pt", "Ga", "Pt", "Ga", "Ga", "Pt", "Ga", "As", "As", "As", "As", "Ga", "Ga", "Ga", "Ga", "P", "P", "P", "P", "Ga", "Ga", "Ga", "Ga", "As", "As", "As", "As", "Ga", "Ga", "Ga", "Ga", "P", "P", "P", "P", "Ga", "Ga", "Ga", "Ga", "As", "As", "As", "As", "Ga", "Ga", "Ga", "Ga", "P", "P", "P", "P", "Ga", "Ga", "Ga", "Ga", "As", "As", "As", "As", "Ga", "Ga", "Ga", "Ga", "P", "P", "P", "P", "Ga", "Ga", "Ga", "Ga", "As", "As", "As", "As", "Ga", "Ga", "Ga", "Ga", "Ga", "Ga", "Pt", "Pt", "Pt", "Pt", "Pt", "Pt", "Pt", "Pt", "Pb", "Pb", "Pb", "Pb", "Pt", "Pt", "Pt", "Pt", "Pt", "Pt", "Pt", "Pt", "Pt", "Pt", "Pt", "Pt", "Pt", "Pb", "Pt", "Pb", "Pt", "Pb", "Pt", "Pb", "Pt", "Pt", "Pt", "Pt", "Pt", "Pt", "Pt", "Pt"], "cartesian_positions_angstrom": [[2.005, 0.58, -16.574], [4.006, 6.456, -16.404], [4.062, 2.465, -16.398], [7.78, 2.466, -16.36], [1.996, 4.465, -16.49], [7.803, 6.516, -16.289], [5.886, 4.475, -16.29], [3.978, 0.516, -14.472], [1.674, 0.829, -14.304], [1.812, 4.416, -14.191], [5.862, 4.463, -13.97], [7.518, 0.323, -13.401], [-0.067, 3.479, -13.25], [2.07, 6.511, -13.162], [2.613, 2.556, -13.003], [5.436, 0.971, -12.804], [5.288, 6.375, -12.916], [7.677, 5.913, -12.299], [5.172, 3.168, -12.096], [3.379, 4.868, -11.886], [1.294, 0.811, -11.509], [3.677, 0.281, -11.382], [7.267, 3.523, -10.73], [4.141, 2.148, -9.859], [3.758, 6.17, -9.846], [7.75, 5.754, -9.801], [0.106, 1.582, -9.543], [5.748, 5.85, -8.411], [2.109, 2.108, -8.318], [1.889, 5.958, -8.333], [5.874, 1.82, -8.216], [5.885, -0.12, -6.926], [5.89, 3.896, -6.988], [1.989, 7.932, -6.974], [1.97, 4.014, -6.947], [0.0, 0.0, -5.61], [7.861, 3.931, -5.61], [3.93, 7.862, -5.61], [3.93, 3.931, -5.61], [0.0, 1.965, -4.171], [0.0, 5.896, -4.171], [3.93, 1.965, -4.171], [3.93, 5.896, -4.171], [5.896, 1.965, -2.731], [5.896, 5.896, -2.731], [1.965, 1.965, -2.731], [1.965, 5.896, -2.731], [5.896, 0.0, -1.39], [5.896, 3.931, -1.39], [1.965, 7.862, -1.39], [1.965, 3.931, -1.39], [0.0, 0.0, -0.048], [7.861, 3.931, -0.048], [3.93, 7.862, -0.048], [3.93, 3.931, -0.048], [0.0, 1.965, 1.39], [0.0, 5.896, 1.39], [3.93, 1.965, 1.39], [3.93, 5.896, 1.39], [5.896, 1.965, 2.83], [5.896, 5.896, 2.83], [1.965, 1.965, 2.83], [1.965, 5.896, 2.83], [5.896, 0.0, 4.172], [5.896, 3.931, 4.172], [1.965, 7.862, 4.172], [1.965, 3.931, 4.172], [0.0, 0.0, 5.513], [7.861, 3.931, 5.513], [3.93, 7.862, 5.513], [3.93, 3.931, 5.513], [0.012, 1.965, 6.952], [0.012, 5.896, 6.952], [3.941, 1.965, 6.961], [3.941, 5.896, 6.961], [5.917, 1.965, 8.396], [1.972, 1.965, 8.398], [5.916, 5.895, 8.396], [1.972, 5.896, 8.398], [5.914, 3.93, 9.742], [5.914, 7.861, 9.742], [1.99, -0.001, 9.745], [1.99, 3.93, 9.745], [0.021, -0.002, 11.075], [0.022, 3.93, 11.075], [3.956, 3.929, 11.095], [3.957, 7.86, 11.095], [3.957, 5.895, 12.512], [3.95, 1.964, 12.513], [0.03, 5.895, 12.658], [7.884, 1.964, 12.656], [2.222, 1.962, 14.273], [2.23, 5.896, 14.27], [5.571, 1.964, 14.351], [5.572, 5.894, 14.357], [7.792, 3.928, 14.546], [7.794, 7.859, 14.548], [1.963, 3.931, 15.817], [1.963, -0.004, 15.822], [5.804, 3.927, 15.891], [5.803, 0.0, 15.889], [3.863, 1.965, 16.214], [3.864, 5.893, 16.219], [7.834, 1.964, 16.379], [7.828, 5.894, 16.38], [3.876, 0.001, 18.24], [3.866, 3.924, 18.242], [7.814, -0.005, 18.384], [7.823, 3.931, 18.385], [1.917, 1.958, 18.521], [5.843, 1.969, 18.454], [1.925, 5.897, 18.509], [5.833, 5.885, 18.468], [7.803, 5.893, 20.577], [1.936, 3.922, 20.596], [7.814, 1.967, 20.59], [1.93, 0.008, 20.596], [3.898, 5.897, 20.518], [5.839, 3.94, 20.556], [3.896, 1.963, 20.504], [5.843, -0.012, 20.546], [1.891, 5.882, 22.649], [7.802, 3.907, 22.744], [1.951, 1.98, 22.738], [7.822, 0.02, 22.735], [5.907, 5.896, 22.79], [3.91, 3.95, 22.695], [5.835, 1.959, 22.655], [3.896, -0.023, 22.684], [7.79, 5.89, 24.944], [1.904, 3.929, 24.86], [7.76, 1.975, 24.916], [1.915, 0.012, 24.818], [3.877, 5.888, 24.805], [5.831, 3.935, 24.963], [3.9, 1.974, 24.84], [5.824, 0.004, 24.892]]}}], "notes_on_the_results": {"notes": ["in all of its cells the two crystals have mixed, so the interface isn't abrupt: the barrier there is that of the mixed layer found, and not of the contact's own crystal and face, and the interface energy includes the heat of that reaction, as far as this thin cell and short search let it go", "the search could add or remove atoms at the chemical potentials given, as if from a reservoir, and the interface energy includes what that gained; had the two crystals been their only source, with pure elements left over or the alloy's proportions shifted, the same cells would give −0.08 J/m², or less if those elements reacted in turn", "along (001) this ordered alloy is a stack of pure planes, and the search tried only three of each face's four endings, so which parent compound's layer meets the contact, and a surplus of up to a plane, may come from that limit or from only a slight preference"]}, "run_times": ["structure search with the learned potential PET-MAD, 4 runs (137 to 199 atoms): 423 to 1,111 s each on 16 vCPUs (AMD EPYC, Intel Xeon).", "r²SCAN relaxation in our DFT code (199 atoms): 551 s on 60 vCPUs (AMD EPYC).", "r²SCAN single point in our DFT code (199 atoms): 682 s on 60 vCPUs (AMD EPYC).", "r²SCAN relaxation in our DFT code, 3 runs (137 to 184 atoms): 225 to 409 s each on 16 vCPUs (AMD EPYC, Intel Xeon).", "r²SCAN single point in our DFT code, 2 runs (165 to 184 atoms): 144 to 250 s each on 60 vCPUs (Intel Xeon).", "r²SCAN single point in our DFT code (137 atoms): 283 s on 16 vCPUs (AMD EPYC)."]}